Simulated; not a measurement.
{"formula": "Sr2ZnSbP", "space_group": "P2_1/m", "property": "Bader charges", "method": {"name": "r²SCAN+rVV10, with Bader's analysis of the density", "program": "our DFT code", "known_error": "In our tests on over 100 crystals, our DFT code's and VASP's mean charges of an element differed by 0.01 e in the median, and by about 0.3 e at most, in perchlorates, where our DFT code's match a calculation with all the electrons."}, "notes": ["A Bader charge is not an oxidation state: in a salt it's usually smaller, and in an alloy it also counts how the atoms share the space.", "Our own script averages the atoms' charges, and gives any maximum of the density on a bond between two like atoms of a non-metal or metalloid to those atoms.", "The values leave out spin–orbit coupling.", "The remaining notes are on the crystal's structure and ground state.", "Without spin–orbit coupling, a narrow gap in r²SCAN+rVV10 of a compound of Sb, Te, Hg or Tl can be too wide as well as too narrow."], "values": {"mean_charges_e": {"Sr": 1.44, "Zn": 0.15, "Sb": -1.36, "P": -1.67}, "mean_basin_volumes_Å3": {"Sr": 21.1, "Zn": 20.6, "Sb": 50.0, "P": 35.6}}, "structure": {"cell": {"a": 7.528, "b": 4.423, "c": 9.309, "beta": 106.76}, "sites": [["Sr", "2e", 0.1894, 0.25, 0.3951], ["Sr", "2e", 0.2263, 0.25, 0.9698], ["Zn", "2e", 0.5143, 0.25, 0.7379], ["Sb", "2e", 0.6901, 0.25, 0.3018], ["P", "2e", 0.8259, 0.25, 0.8234]], "relaxed_in": "r²SCAN+rVV10", "starting_structure": "a calculated one from the Alexandria database"}, "ground_state": {"method": "r²SCAN+rVV10", "program": "our DFT code", "energy_above_hull_meV_per_atom": 9, "magnetic_order": "none"}, "run_times": {"this_property": ["Our DFT code, r²SCAN+rVV10 single point with Bader charges (10 atoms, 140 k-points): 12 s on 16 vCPUs (AMD EPYC)."]}}